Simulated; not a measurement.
{"formula": "TiCrB3", "space_group": "Cmcm", "property": "magnetocrystalline anisotropy and orbital moments", "method": {"name": "r²SCAN with spin–orbit coupling, in the projected form, by second variation, summed by tetrahedra", "program": "dft", "known_error": "On 20 ferromagnetic metals in our tests, given their measured structures and orders, it had the measured easy direction for 16 and the anisotropy constant within a factor of two for 10, but another order can reverse its sign. r²SCAN has no unique form for spins that can tilt. On 60 random magnets with small cells, in the DFT code but with smearing, older PAW data and coarser k-meshes, the spin–orbit part in its multicollinear form, which we trust less, differed from the projected form's by a median of 21%, and had the other sign for 6. In the projected form, second variation came within 10% of self-consistent runs for 56 of the 58 of those that had both."}, "notes": ["In the calculated order, spins are opposed in half of the Cr–Cr pairs at 2.71 Å and in all at 2.99 Å. The real crystal's pattern can be another.", "The anisotropy is for 0 K, and includes the dipolar energy. We haven't tested the orbital moments against measurements.", "The remaining notes are on the crystal's structure and ground state.", "r²SCAN puts the magnetic metals Cr, Fe and Co too low in energy beside many of their compounds, so one that has been made can seem unstable, most of all where that element is among its competing phases.", "r²SCAN can give a metal moments that are too large, or that the real one lacks, and can choose the wrong order."], "caution": "The crystal's structure or ground state is in some doubt; see the notes after the results.", "structure": {"cell": {"a": 3.141, "b": 18.205, "c": 2.987}, "sites": [["Ti", "4c", 0, 0.0724, 0.25], ["Cr", "4c", 0, 0.7946, 0.25], ["B", "4c", 0, 0.3791, 0.25], ["B", "4c", 0, 0.4758, 0.25], ["B", "4c", 0, 0.6723, 0.25]], "relaxed_in": "r²SCAN", "starting_structure": "a calculated one from the Alexandria database"}, "values": {"anisotropy_constant_MJ_per_m3": 0.21, "anisotropy_energy_meV_per_magnetic_atom": 0.056, "easy_axis": "[0.85 0.01 1]", "hard_axis": "[1 −0.01 −0.94]", "direction_is_clear_of_the_k_point_error": true, "orbital_moments_μB": {"spins along [0.85 0.01 1]": {"Cr": -0.015}, "spins along [0 2 −1]": {"Cr": -0.011}}}, "ground_state": {"method": "r²SCAN", "program": "dft", "energy_above_hull_meV_per_atom": 48, "magnetic_order": "antiferromagnetic"}, "notes_on_the_results": {"notes": ["Spin–orbit coupling is added to the collinear state by second variation. In r²SCAN the spin moments within atomic spheres are Cr ±1.40 μB.", "The easiest direction is [0.85 0.01 1]. Spins along [0 2 −1] cost 0.056 meV per magnetic atom more, and along [1 −0.01 −0.94], the hardest, 0.191. The barrier between the first two is K = 0.210 MJ/m³, to within about 0.015 from the k-points and how they are summed. The order has less symmetry than the crystal, and this is for the domain whose spins are reversed by the shortest step along [1 −1 0] and kept by that along [110].", "In meV per magnetic atom, the energy along [0 2 −1] less that along [0.85 0.01 1] is made of +0.046 from spin–orbit coupling in second variation with smearing, +0.008 from removing the smearing and +0.002 from the dipolar fields between the atoms (without a sample's shape). Half the change in each element's spin–orbit energy is Ti +0.000, Cr +0.046, B +0.000. That splits what two elements cause together equally between them, and would add up to the first part if second order were exact.", "Orbital moments are means over a site's atoms, projected on orthogonalised (Löwdin) atomic orbitals, in second variation, and positive where parallel to the atom's spin.", "The dipolar part is summed over the spin density of the run without spin–orbit coupling. It leaves out each atom's field on itself, taking an atom to be all the points that lie nearest to it. With touching spheres as the atoms, it would be +0.003 meV per magnetic atom, in place of +0.002.", "In its projected form, r²SCAN sees the spin density only along the direction that is being tested, so a tilt of the spins away from that direction has no exchange field.", "The finest k-mesh has 2,304 points. The directions' energies are summed on it by tetrahedra, which have no smearing but converge more slowly with the k-mesh. The density, the spin and orbital moments and the elements' shares have a Gaussian smearing of 0.1 eV. The PAW data and the cutoff, of 528 eV, are the defaults of the DFT code.", "The remaining notes are on the crystal's structure and ground state.", "In its magnetic order, a distortion strains the crystal by up to 0.3%, which is averaged out in the structure that is given."]}, "run_times": {"this_property": ["r²SCAN single point (20 atoms, 288 k-points, spin-polarised): 2.1 min on 8 vCPUs (Intel Xeon).", "NumPy and SciPy, dipolar sum over the spin density: 15 s on 8 vCPUs (Intel Xeon).", "r²SCAN single point with force-theorem magnetic anisotropy, continued from the converged state (20 atoms, 288 k-points, 2,304-point k-mesh for the non-self-consistent bands, spin-polarised): 32 min on 8 vCPUs (Intel Xeon).", "Together these used 4.6 vCPU-hours."]}}